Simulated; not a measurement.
{"material": "amorphous Si₈₄Sr₁₆ oxynitride with 74% N", "family": "silicate glasses and oxynitrides", "design": {"base": "Si", "second": "Sr", "second_percent": 16, "third": null, "third_percent": 0, "fourth": null, "fourth_percent": 0, "nitrogen": 74}, "nominal_atomic_percent": {"N": 42.42, "O": 14.9, "Si": 35.85, "Sr": 6.83}, "method": "One cell of this glass, which learned potentials quenched from the melt and DFT then relaxed. One cell's values scatter about the glass's. Springs kept the hot anions from pairing. So fast a quench leaves more disorder than a real glass has, and the composition may really crystallise or unmix. VASP then calculated the cells in r²SCAN+rVV10 at one k-point, without spin. A cell counts as relaxed if no force is over 0.15 eV/Å. A learned potential proposes how the ions follow a strain or a field, and directions in which it slides are pinned. That can leave one cell's modulus a fifth too high. The moduli are Voigt's averages, an upper bound. Neighbours are counted within 1.32 times the cation's usual distance to its three nearest anions, and their means are over the cations. The mean bond length averages each kind of bond's median. The formation energy is from the elements' crystals and molecules, whose runs had their own cutoff and k-meshes, with no correction. The electrons' responses are plain r²SCAN's. The spectrum is of independent electrons on a finer mesh, with the empty bands raised by HSE06's shift. Tauc's line is fitted where α is 30,000 to 200,000 per cm, and no gap is given where it ends well below the cells' lowest transitions. The index is at 633 nm, from ε∞ in a finite field, with that spectrum's dispersion.", "check_against_measurements": {"summary": "Against measurements on dense films and bulk glasses of oxides and oxynitrides, this method's mean error, and its root-mean-square error in a change, were: density 1% low and 5% (45 cases); Young's modulus 18% low and 21% (29 cases); index 1% high and 3% (34 cases); dielectric constant κ 3% low and 37% (76 cases); Tauc gap 13% low and 23% (31 cases, and 1 with no value). Over amorphous materials of all sorts, they were 1% high and 2% for 50 bond lengths, and 1% high and 13% for 53 coordination numbers. No formation energy or thermal conductivity was compared.", "properties": {"density": {"bar": "met", "least_change_taken_as_resolved": "12%"}, "Young's modulus": {"bar": "missed, with an error in a change of 21% (23% among films), against a bar of 11% and 64% for predicting no change", "least_change_taken_as_resolved": "26%"}, "refractive index": {"bar": "missed, with an error in a change of 4.1% among films, against a bar of 3.5% and 19% for predicting no change", "least_change_taken_as_resolved": "7%"}, "dielectric constant κ": {"bar": "missed, with an error in a change of 37% (45% among films), against a bar of 15% and 90% for predicting no change", "least_change_taken_as_resolved": "57%"}, "Tauc gap": {"bar": "missed, with an error in a change of 23%, against a bar of 9% and 39% for predicting no change", "least_change_taken_as_resolved": "26%"}, "mean bond length": {"bar": "missed, with an error in a change of 2.7% among films, against a bar of 2% and 22% for predicting no change", "least_change_taken_as_resolved": "4%"}, "mean coordination number": {"bar": "missed, with an error in a change of 13% (15% among films), against a bar of 10% and 69% for predicting no change", "least_change_taken_as_resolved": "17%"}}}, "atoms_in_the_cell": {"N": 42, "O": 16, "Si": 36, "Sr": 7}, "density_g_per_cm3": 3.265, "youngs_modulus_gpa": 174.527, "mean_coordination": 4.488, "mean_bond_length_angstrom": 1.972, "formation_energy_ev_per_atom": -1.665, "static_dielectric_constant": 8.876, "refractive_index": 1.9, "tauc_gap_ev": 4.842, "bulk_modulus_gpa": 120.454, "shear_modulus_gpa": 69.338, "electronic_dielectric_constant": 3.514, "hse06_gap_between_levels_at_gamma_ev": 3.873, "failures": [], "structure_from_the_learned_potential": {"cubic_cell_side_angstrom": 10.794, "positions_angstrom": {"N": [[5.25, 8.783, 4.947], [5.188, 8.805, 8.256], [10.28, 1.309, 6.085], [3.721, 1.742, 4.754], [2.381, 4.238, 0.41], [7.627, 8.334, 3.505], [4.941, 6.195, 6.995], [0.928, 8.091, 3.701], [4.354, 5.215, 9.496], [1.25, 8.39, 9.197], [1.509, 2.898, 5.455], [7.917, 0.848, 7.331], [10.243, 4.349, 6.622], [3.815, 4.434, 5.192], [9.967, 3.165, 4.086], [3.299, 9.412, 3.011], [2.144, 5.121, 7.346], [1.411, 10.785, 4.582], [10.577, 0.168, 8.726], [5.505, 10.542, 10.628], [6.216, 6.069, 4.538], [7.21, 3.62, 3.195], [3.443, 6.98, 4.536], [0.66, 3.213, 9.056], [9.513, 8.643, 7.954], [0.121, 4.116, 1.367], [1.455, 1.976, 2.776], [6.118, 2.56, 5.915], [5.279, 0.896, 8.121], [0.856, 1.628, 0.148], [4.23, 2.392, 10.234], [9.418, 9.836, 5.534], [0.93, 6.864, 0.649], [5.325, 1.685, 1.985], [3.957, 3.189, 7.497], [5.159, 4.352, 1.207], [3.098, 0.281, 0.844], [8.86, 1.698, 9.904], [7.714, 9.855, 9.453], [7.356, 7.891, 6.376], [1.04, 5.53, 4.829], [7.303, 6.963, 8.823]], "O": [[7.397, 2.926, 0.749], [7.899, 0.208, 1.24], [5.143, 7.692, 2.327], [6.939, 3.268, 8.373], [9.322, 2.028, 2.108], [2.237, 5.75, 2.59], [7.171, 8.484, 0.863], [9.518, 7.736, 10.344], [0.99, 9.628, 6.833], [0.87, 10.214, 2.001], [8.821, 5.475, 4.424], [8.066, 1.203, 4.446], [0.016, 5.829, 8.995], [7.424, 6.123, 2.073], [2.404, 1.097, 8.566], [9.971, 7.119, 5.93]], "Si": [[6.776, 7.672, 2.235], [1.658, 0.788, 1.402], [10.639, 2.901, 5.664], [6.675, 7.917, 4.821], [4.267, 8.279, 3.676], [0.213, 10.553, 5.726], [0.896, 1.433, 9.2], [4.461, 2.843, 5.839], [3.876, 4.923, 7.948], [7.044, 10.006, 0.283], [3.905, 1.898, 8.63], [8.424, 1.68, 0.638], [8.728, 0.603, 5.868], [2.096, 1.575, 4.463], [8.469, 2.531, 3.574], [2.138, 4.49, 5.725], [6.537, 1.989, 7.468], [1.694, 9.55, 3.356], [0.311, 7.183, 9.934], [1.386, 5.407, 1.241], [9.011, 8.361, 6.374], [7.411, 5.319, 3.532], [0.601, 4.631, 8.06], [0.253, 9.366, 8.299], [1.846, 6.72, 3.895], [0.98, 3.323, 10.784], [0.005, 2.908, 2.575], [4.649, 5.94, 5.266], [4.063, 4.088, 10.695], [8.833, 0.472, 8.837], [5.742, 10.232, 8.905], [10.215, 5.643, 5.357], [4.53, 1.069, 0.597], [6.146, 3.125, 1.785], [6.138, 7.514, 7.708], [8.423, 8.165, 9.172]], "Sr": [[6.919, 4.927, 10.187], [9.872, 8.367, 2.044], [3.197, 8.626, 0.405], [3.162, 8.447, 6.838], [7.423, 4.846, 6.732], [3.487, 3.588, 2.824], [5.602, 0.371, 4.101]]}}, "structure_relaxed_by_dft": {"cubic_cell_side_angstrom": 10.788, "positions_angstrom": {"N": [[5.247, 8.776, 4.945], [5.177, 8.806, 8.248], [10.269, 1.3, 6.067], [3.727, 1.737, 4.757], [2.379, 4.241, 0.403], [7.618, 8.33, 3.504], [4.938, 6.191, 6.995], [0.924, 8.082, 3.688], [4.365, 5.214, 9.488], [1.259, 8.39, 9.191], [1.509, 2.89, 5.453], [7.906, 0.831, 7.326], [10.244, 4.345, 6.618], [3.817, 4.426, 5.191], [9.96, 3.161, 4.079], [3.298, 9.402, 2.998], [2.142, 5.113, 7.345], [1.418, 10.775, 4.576], [10.568, 0.165, 8.72], [5.496, 10.545, 10.622], [6.218, 6.059, 4.545], [7.197, 3.615, 3.199], [3.44, 6.972, 4.537], [0.652, 3.215, 9.051], [9.507, 8.626, 7.956], [0.114, 4.121, 1.356], [1.454, 1.981, 2.774], [6.128, 2.566, 5.906], [5.281, 0.904, 8.12], [0.856, 1.628, 0.144], [4.236, 2.398, 10.229], [9.407, 9.814, 5.519], [0.938, 6.874, 0.655], [5.316, 1.685, 1.988], [3.972, 3.193, 7.497], [5.155, 4.358, 1.212], [3.096, 0.281, 0.856], [8.856, 1.7, 9.894], [7.705, 9.852, 9.449], [7.351, 7.869, 6.377], [1.045, 5.525, 4.828], [7.289, 6.965, 8.83]], "O": [[7.388, 2.922, 0.75], [7.892, 0.207, 1.239], [5.137, 7.67, 2.33], [6.952, 3.274, 8.364], [9.317, 2.028, 2.096], [2.231, 5.737, 2.592], [7.161, 8.479, 0.858], [9.515, 7.747, 10.351], [0.981, 9.609, 6.82], [0.865, 10.214, 2.003], [8.823, 5.466, 4.413], [8.063, 1.198, 4.439], [0.011, 5.833, 8.993], [7.422, 6.116, 2.072], [2.405, 1.105, 8.559], [9.961, 7.101, 5.926]], "Si": [[6.773, 7.665, 2.23], [1.652, 0.794, 1.402], [10.632, 2.893, 5.661], [6.67, 7.908, 4.823], [4.258, 8.272, 3.679], [0.21, 10.536, 5.707], [0.889, 1.433, 9.19], [4.468, 2.846, 5.837], [3.875, 4.928, 7.942], [7.032, 10.003, 0.28], [3.907, 1.901, 8.627], [8.418, 1.678, 0.633], [8.722, 0.586, 5.864], [2.099, 1.57, 4.461], [8.461, 2.53, 3.572], [2.14, 4.48, 5.721], [6.543, 1.991, 7.461], [1.694, 9.54, 3.354], [0.315, 7.189, 9.934], [1.385, 5.41, 1.236], [9.006, 8.345, 6.374], [7.402, 5.305, 3.535], [0.599, 4.633, 8.057], [0.251, 9.357, 8.292], [1.847, 6.714, 3.892], [0.976, 3.322, 10.774], [0.004, 2.913, 2.569], [4.647, 5.934, 5.266], [4.064, 4.091, 10.689], [8.826, 0.472, 8.829], [5.737, 10.229, 8.9], [10.216, 5.63, 5.348], [4.52, 1.075, 0.599], [6.14, 3.126, 1.787], [6.127, 7.512, 7.708], [8.415, 8.162, 9.175]], "Sr": [[6.94, 4.933, 10.196], [9.849, 8.39, 2.048], [3.195, 8.627, 0.409], [3.154, 8.44, 6.846], [7.452, 4.875, 6.746], [3.482, 3.589, 2.825], [5.599, 0.367, 4.091]]}}, "run_times": ["melt and quench on the learned potential PET-MAD-S 1.6 (with VASP's single points, to correct its pressure), 6 runs (101 to 103 atoms): 3,390 to 4,184 s each on 4 vCPUs (Intel Xeon).", "r²SCAN+rVV10 relaxation in VASP, 6 runs (101 to 103 atoms): 363 to 1,553 s each on 16 vCPUs (AMD EPYC, Intel Xeon).", "r²SCAN response to a field in VASP, 4 runs (101 to 103 atoms): 918 to 1,222 s each on 16 vCPUs (AMD EPYC, Intel Xeon).", "r²SCAN+rVV10 force constants in VASP, 4 runs (101 to 103 atoms): 419 to 800 s each on 16 vCPUs (AMD EPYC, Intel Xeon).", "r²SCAN+rVV10 elastic constants in VASP, 6 runs (101 to 103 atoms): 808 to 1,612 s each on 16 vCPUs (AMD EPYC).", "HSE06 levels in VASP, 4 runs (101 to 103 atoms): 151 to 218 s each on 16 vCPUs (AMD EPYC).", "r²SCAN optical spectrum in VASP, 4 runs (101 to 103 atoms): 521 to 800 s each on 16 vCPUs (AMD EPYC)."]}